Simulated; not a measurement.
{"formula": "RbSrYCl6", "space_group": "P-31c", "property": "electric field gradients and quadrupole couplings", "method": {"name": "r²SCAN+rVV10", "program": "dft", "known_error": "In our tests on 74 crystals, 83 quadrupole couplings of various elements lay typically 10% from the measured ones, and within 25% four times in five, though small ones can be far off."}, "notes": ["The gradients are for atoms at rest. Vzz is the tensor's principal value of largest size. A coupling is the size of eQVzz/h, for the isotope's tabulated quadrupole moment Q (Stone, IAEA, INDC(NDS)-0833, 2021).", "The remaining notes are on the crystal's structure and ground state.", "The gap of a halide in r²SCAN+rVV10 is typically 25 to 35% too narrow, by our tests."], "caution": "Some of these results are doubtful; see the notes after them.", "structure": {"cell": {"a": 7.32, "c": 13.058}, "sites": [["Rb", "2b", 0, 0, 0], ["Sr", "2c", "1/3", "2/3", 0.25], ["Y", "2d", "2/3", "1/3", 0.25], ["Cl", "12i", 0.0248, 0.385, 0.634]], "relaxed_in": "r²SCAN+rVV10", "starting_structure": "a calculated one from the Alexandria database"}, "values": {"sites": {"Rb": {"Vzz_1e21_V_per_m2": 0.86, "asymmetry": 0.0, "isotope": "87Rb", "quadrupole_coupling_size_MHz": 2.78, "highest_NQR_line_MHz": 1.39}, "Sr": {"Vzz_1e21_V_per_m2": 2.27, "asymmetry": 0.0, "isotope": "87Sr", "quadrupole_coupling_size_MHz": 16.7, "highest_NQR_line_MHz": 2.79}, "Y": {"Vzz_1e21_V_per_m2": 0.25, "asymmetry": 0.0}, "Cl": {"Vzz_1e21_V_per_m2": 3.09, "asymmetry": 0.83, "Vzz_axis": "towards a neighbouring Y", "isotope": "35Cl", "quadrupole_coupling_size_MHz": 6.1, "highest_NQR_line_MHz": 3.38}}}, "ground_state": {"method": "r²SCAN+rVV10", "program": "dft", "energy_above_hull_meV_per_atom": 53, "magnetic_order": "none"}, "notes_on_the_results": {"notes": ["By Löwdin's projections, Cl's p orbital along the axis of Vzz holds 1.81 electrons, and the two across it 1.87 each on average. These counts move charge from anions to cations, so they compare only between sites with like neighbours, and to about 0.03 electron. In our tests an imbalance of under 0.2 electron followed the gradient poorly.", "Where the asymmetry is near 1, Vzz's sign and axis say little."]}, "run_times": {"this_property": ["r²SCAN+rVV10 single point with electric field gradients (18 atoms, 75 k-points): 6 s on 16 vCPUs (AMD EPYC).", "r²SCAN+rVV10 single point (18 atoms, 75 k-points): 15 s on 16 vCPUs (Intel Xeon).", "Together these used 5.6 vCPU-minutes."]}}